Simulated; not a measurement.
{"material": "amorphous Ge₅Se₈₅Te₁₀", "family": "infrared chalcogenide glasses", "design": {"base": "Se", "second": "Ge", "second_percent": 5, "third": "Te", "third_percent": 10, "fourth": null, "fourth_percent": 0}, "nominal_atomic_percent": {"Ge": 5.0, "Se": 85.0, "Te": 10.0}, "method": "One cell of this glass, which learned potentials quenched from the melt and DFT then relaxed. One cell's values scatter about the glass's. The melts were cooled under a load, which was chosen to bring six trial glasses near their measured densities. So fast a quench leaves more disorder than a real glass has, and the composition may really crystallise or unmix. VASP then calculated the cells in r²SCAN+rVV10 at one k-point, without spin. A cell counts as relaxed if no force is over 0.15 eV/Å. A learned potential proposes how the ions follow a strain or a field, and directions in which it slides are pinned. That can leave one cell's modulus a fifth too high. The moduli are Voigt's averages, an upper bound. Neighbours are counted within 0.4 Å of the sum of their covalent radii but not across four-membered rings, and their means are over the atoms. The mean bond length averages each kind of bond's median. The formation energy is from the elements' crystals and molecules, whose runs had their own cutoff and k-meshes, with no correction. The electrons' responses are plain r²SCAN's. The spectrum is of independent electrons on a finer mesh, with the empty bands raised by HSE06's shift. Tauc's line is fitted where α is 100,000 to 400,000 per cm. The index is at 1550 nm, from that spectrum alone. The index leaves out the defects' absorption, below the Tauc gap or under 0.25 eV in r²SCAN. A nearly gapless cell's index can be a fifth from the others'.", "check_against_measurements": {"summary": "Against measurements on chalcogenide films and glasses, this method's mean error, and its root-mean-square error in a change, were: density 3% low and 4% (32 cases, and 1 with no value); Young's modulus 14% low and 20% (32 cases); index 7% high and 11% (18 cases); dielectric constant κ 4% high and 24% (8 cases, and 2 with no value); Tauc gap 22% low and 29% (27 cases). Over amorphous materials of all sorts, they were 1% high and 2% for 50 bond lengths, and 1% high and 13% for 53 coordination numbers. Between like materials the Tauc gap did no better than predicting no change. There were too few cases to judge dielectric constant κ. No formation energy or thermal conductivity was compared.", "properties": {"density": {"bar": "met", "least_change_taken_as_resolved": "10%"}, "Young's modulus": {"bar": "missed, with an error in a change of 20%, against a bar of 13% and 44% for predicting no change", "least_change_taken_as_resolved": "22%"}, "refractive index": {"bar": "missed, with an error in a change of 11%, against a bar of 3.5% and 22% for predicting no change", "least_change_taken_as_resolved": "13%"}, "mean bond length": {"bar": "missed, with an error in a change of 2.7% among films, against a bar of 2% and 22% for predicting no change", "least_change_taken_as_resolved": "4%"}, "mean coordination number": {"bar": "missed, with an error in a change of 13% (15% among films), against a bar of 10% and 69% for predicting no change", "least_change_taken_as_resolved": "17%"}}, "failed": {"Tauc gap, between like materials": "an error in a change of 29%, against a bar of 9% and 24% for predicting no change"}}, "atoms_in_the_cell": {"Ge": 5, "Se": 85, "Te": 10}, "density_g_per_cm3": 4.398, "youngs_modulus_gpa": 13.459, "mean_coordination": 2.08, "mean_bond_length_angstrom": 2.407, "formation_energy_ev_per_atom": 0.047, "static_dielectric_constant": 9.764, "refractive_index": 2.757, "tauc_gap_ev": 1.401, "bulk_modulus_gpa": 10.147, "shear_modulus_gpa": 5.262, "electronic_dielectric_constant": 7.522, "hse06_gap_between_levels_at_gamma_ev": 1.822, "failures": [], "structure_from_the_learned_potential": {"cubic_cell_side_angstrom": 14.695, "positions_angstrom": {"Ge": [[5.965, 6.915, 2.377], [10.354, 0.477, 7.255], [6.951, 7.899, 13.261], [3.276, 14.282, 9.16], [4.572, 6.225, 8.086]], "Se": [[4.239, 5.554, 10.358], [5.318, 14.478, 4.259], [8.979, 8.291, 1.181], [7.152, 11.285, 1.872], [0.471, 9.539, 4.156], [5.441, 2.266, 12.552], [0.762, 2.331, 5.725], [13.299, 4.683, 12.826], [10.074, 1.013, 3.612], [1.292, 2.984, 0.371], [5.737, 1.725, 7.492], [0.046, 2.293, 7.964], [0.78, 7.794, 8.665], [3.662, 13.062, 3.4], [9.835, 6.18, 0.654], [1.977, 12.898, 5.1], [3.824, 13.783, 11.435], [13.563, 14.215, 11.542], [11.628, 3.617, 14.096], [6.517, 5.389, 7.095], [2.722, 5.228, 6.935], [4.379, 12.763, 7.697], [1.28, 2.396, 11.3], [8.928, 1.257, 13.253], [3.647, 1.879, 8.661], [11.354, 7.16, 8.573], [7.186, 11.625, 4.274], [1.856, 1.457, 13.281], [1.435, 7.075, 6.46], [9.84, 2.664, 11.601], [12.54, 2.602, 1.318], [6.487, 4.781, 1.43], [12.223, 13.79, 7.713], [2.182, 8.679, 2.735], [5.901, 0.232, 11.6], [2.552, 6.371, 3.124], [7.973, 5.149, 14.339], [12.718, 10.436, 0.534], [0.722, 13.206, 0.022], [4.641, 7.179, 13.633], [11.754, 12.271, 1.699], [10.967, 8.117, 4.818], [13.243, 7.603, 2.187], [12.029, 10.45, 13.005], [6.791, 10.374, 13.305], [9.954, 13.881, 12.891], [13.64, 1.763, 10.943], [8.477, 2.674, 3.248], [2.489, 9.625, 12.194], [8.986, 4.503, 4.698], [7.307, 13.387, 0.95], [4.625, 6.259, 4.223], [10.377, 11.304, 3.333], [13.567, 1.396, 4.695], [4.831, 8.425, 0.905], [0.124, 14.442, 1.894], [8.898, 9.935, 7.884], [1.026, 11.424, 9.119], [6.496, 5.284, 10.997], [5.268, 10.468, 4.905], [0.573, 10.672, 11.323], [0.946, 13.774, 8.956], [4.873, 8.613, 8.065], [7.907, 7.933, 3.272], [7.452, 7.393, 10.905], [13.091, 7.007, 13.101], [7.903, 11.998, 7.588], [11.182, 2.697, 7.013], [6.368, 8.795, 6.26], [1.867, 1.403, 1.963], [5.042, 14.067, 0.449], [9.072, 3.72, 6.922], [8.822, 0.203, 9.07], [8.57, 10.395, 11.765], [1.823, 11.217, 0.793], [4.667, 1.898, 3.6], [3.412, 11.093, 13.802], [8.393, 2.402, 9.773], [9.094, 14.477, 5.355], [10.581, 10.792, 9.384], [13.992, 5.702, 3.407], [5.504, 3.404, 5.953], [1.8, 10.67, 5.783], [0.55, 5.822, 9.885], [10.233, 8.954, 12.633]], "Te": [[12.357, 6.57, 6.237], [12.009, 4.131, 3.28], [0.103, 7.684, 0.163], [12.31, 14.207, 13.772], [5.391, 1.847, 0.585], [11.796, 10.55, 5.32], [6.095, 11.992, 9.419], [12.621, 9.379, 8.769], [13.438, 4.439, 8.671], [13.318, 13.619, 5.422]]}}, "structure_relaxed_by_dft": {"cubic_cell_side_angstrom": 14.664, "positions_angstrom": {"Ge": [[6.242, 6.74, 2.173], [10.395, 0.372, 7.18], [6.875, 8.287, 12.649], [3.012, 14.11, 9.369], [4.976, 6.212, 7.812]], "Se": [[4.644, 5.578, 10.124], [5.21, 14.535, 4.317], [9.192, 8.774, 1.56], [6.772, 11.412, 1.688], [0.73, 9.435, 4.268], [5.182, 2.321, 12.336], [1.047, 1.88, 5.964], [13.349, 4.722, 12.877], [9.56, 0.44, 3.594], [0.928, 3.122, 0.47], [5.558, 1.418, 7.903], [14.53, 1.901, 8.03], [1.122, 7.319, 8.65], [3.322, 13.342, 3.615], [10.195, 6.929, 0.558], [1.788, 12.883, 5.381], [3.629, 13.729, 11.643], [13.247, 14.138, 11.955], [11.384, 4.087, 14.005], [7.134, 6.112, 7.052], [3.2, 4.91, 6.763], [4.154, 12.578, 7.969], [0.936, 2.281, 11.252], [8.74, 1.731, 13.376], [3.382, 1.742, 8.825], [11.444, 6.913, 8.589], [6.955, 11.844, 4.079], [1.582, 1.625, 13.326], [1.554, 6.539, 6.452], [9.771, 2.782, 11.537], [11.815, 2.942, 1.378], [7.112, 4.922, 0.86], [12.36, 13.671, 7.101], [2.448, 8.621, 2.849], [5.71, 0.203, 11.569], [2.77, 6.273, 3.033], [8.368, 6.154, 13.912], [12.627, 10.486, 0.754], [0.823, 13.098, 14.629], [4.897, 7.183, 13.42], [11.515, 12.251, 1.906], [11.136, 8.083, 4.878], [13.373, 7.619, 2.199], [12.238, 10.635, 13.139], [7.065, 10.458, 13.168], [9.704, 14.253, 13.463], [13.254, 1.577, 10.986], [7.812, 1.911, 3.133], [2.709, 9.57, 12.377], [8.598, 3.927, 4.108], [6.827, 13.509, 0.753], [4.89, 5.963, 4.002], [10.337, 11.367, 3.772], [13.827, 1.73, 4.553], [5.079, 8.313, 0.802], [0.23, 14.432, 1.77], [8.12, 9.554, 7.317], [0.912, 11.21, 9.417], [6.864, 5.288, 10.805], [5.105, 10.832, 5.033], [0.695, 10.548, 11.679], [0.69, 13.539, 9.211], [4.37, 8.547, 7.563], [8.026, 7.798, 3.372], [7.793, 7.463, 10.625], [13.418, 7.07, 12.986], [7.696, 11.785, 7.878], [11.067, 2.595, 6.679], [6.166, 8.785, 6.024], [1.863, 1.521, 1.862], [4.537, 14.323, 0.504], [8.948, 3.608, 6.439], [9.313, 14.625, 9.28], [9.321, 10.498, 10.988], [1.963, 11.218, 0.925], [4.21, 2.032, 4.412], [3.668, 11.012, 14.022], [8.434, 2.101, 9.737], [8.76, 14.271, 5.649], [10.7, 10.655, 8.866], [13.972, 5.608, 3.327], [5.591, 2.896, 6.14], [1.903, 10.606, 5.975], [0.794, 5.344, 9.884], [10.609, 9.109, 12.273]], "Te": [[12.529, 6.496, 6.267], [11.633, 4.518, 3.359], [0.309, 7.71, 0.218], [12.109, 14.586, 14.192], [5.276, 2.031, 0.284], [11.854, 10.494, 5.59], [5.896, 11.783, 9.696], [12.658, 9.12, 9.114], [13.528, 4.197, 8.627], [12.947, 13.995, 4.643]]}}, "run_times": ["melt and quench on a learned NEP in LAMMPS, and an anneal on PET-MAD-S 1.6, 6 runs (100 atoms): 1,049 to 1,454 s each on 4 vCPUs (AMD EPYC).", "r²SCAN+rVV10 relaxation in VASP, 6 runs (100 atoms): 1,547 to 4,330 s each on 16 vCPUs (AMD EPYC, Intel Xeon).", "r²SCAN response to a field in VASP, 3 runs (100 atoms): 2,254 to 2,890 s each on 16 vCPUs (AMD EPYC).", "r²SCAN+rVV10 force constants in VASP, 3 runs (100 atoms): 589 to 682 s each on 16 vCPUs (AMD EPYC).", "r²SCAN+rVV10 elastic constants in VASP, 6 runs (100 atoms): 927 to 1,599 s each on 16 vCPUs (AMD EPYC, Intel Xeon).", "HSE06 levels in VASP, 4 runs (100 atoms): 192 to 347 s each on 16 vCPUs (AMD EPYC).", "r²SCAN optical spectrum in VASP, 4 runs (100 atoms): 670 to 797 s each on 16 vCPUs (AMD EPYC).", "r²SCAN response to a field in VASP, with no result: 98 s on 16 vCPUs (AMD EPYC)."]}